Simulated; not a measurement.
{"formula": "In7AlAs8", "space_group": "F-43m", "property": "core-level shift in X-ray photoemission", "of": {"line": "Al 2p", "reference": "aluminium, in space group 225"}, "method": {"name": "r²SCAN without spin–orbit coupling, with a core electron taken out of one atom in a supercell of 64 atoms, and the valence electrons relaxed (ΔSCF). Our own script subtracts the reference crystal's result", "program": "VASP 6.6.1, with our DFT code and pydefect 0.10.1 for a charged supercell's images", "known_error": "In our tests on 31 lines of mostly covalent crystals with a gap and no oxygen or halogen, it missed the measured shifts by 0.3 eV on average, usually too high, and by about 0.9 in diamond, AlN and ZnS, while in ionic oxides most shifts were about 1 eV too high."}, "notes": ["The hole leaves the supercell charged. The screening part includes a correction of +0.14 eV for its periodic images, with the electrons' permittivity of 12.0 that our DFT code gives in r²SCAN.", "Counted from the valence band's top, as the known error's measurements of such crystals are too, a shift tells as much of that top as of the atom's charge. Counted from the Fermi level, as most spectra are, the line would lie higher by up to that top's real distance from the conduction band. The top is r²SCAN's, whose error differs between kinds of state, so a small shift between two crystals with unlike tops may be the functional's.", "A positive shift is a higher binding energy than the reference's. The initial-state part is from the level's depth in the ground state, and the screening part is positive where the hole is screened less well than in the reference. Satellites, vibrations and surfaces are left out.", "The level's depth is from the crystal's own cell, and the screening part from two runs of the supercell with the same settings, with the hole and without. There the hole's atom is a species of its own, and the others may have softer PAW files.", "The reference was calculated at its measured structure."], "caution": "The crystal's structure or ground state is in some doubt; see the notes after the results.", "values": {"binding_energy_from_the_valence_band_top_eV": 73.16, "binding_energy_shift_eV": 0.46, "initial_state_part_eV": -0.07, "screening_part_eV": 0.53, "counted_from": "the valence band's top", "reference_counted_from": "the Fermi level"}, "structure": {"cell": {"a": 12.055}, "sites": [["In", "4a", 0, 0, 0], ["In", "24g", 0.0007, 0.25, 0.25], ["Al", "4b", 0.5, 0.5, 0.5], ["As", "16e", 0.3804, 0.3804, 0.3804], ["As", "16e", 0.875, 0.875, 0.875]], "relaxed_in": "r²SCAN+rVV10", "starting_structure": "an ordered model of a disordered alloy, made by putting other elements into a structure from the Materials Project or the Crystallography Open Database and relaxing it with the learned potential PET-OMat"}, "ground_state": {"method": "r²SCAN+rVV10", "program": "our DFT code", "energy_above_hull_meV_per_atom": 8, "magnetic_order": "none"}, "notes_on_the_results": {"notes": ["The remaining notes are on the crystal's structure and ground state.", "In r²SCAN+rVV10, a gap as narrow as this crystal's is often half the real one, or less."]}, "run_times": {"this_property": ["Our DFT code, r²SCAN DFPT permittivity and Born charges with their ground state (16 atoms, 4×4×4 k-mesh, 7×7×7 k-mesh for the density and further k-points of its own for the field's response): 75 s on 16 vCPUs (AMD EPYC).", "pydefect, image-charge correction: 2 s on 4 vCPUs (AMD EPYC).", "Its runs, timed or not, include those on its reference."]}}